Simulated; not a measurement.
{"series": "addition to dangling bonds, as the site's atoms change (reaction: SiHCl(g) → SiHCl*; crystal: Si; face: (001)-2×1; cover of the other sites: none; site: the two atoms of one dimer)", "what_changes": "the site's atoms", "about": "These values are gathered from the members' own records, and the series may have further members that aren't given here. A pair of members is compared in the methods that have both. The methods disagree on it if two put it in opposite orders, each by more than any stated margin, and it's otherwise too close to tell if one is within that margin. Signs are counted likewise. A percentage is null where the mean size is within the margin. Agreement between methods doesn't show that they're right.", "quantities": [{"quantity": "the largest rise on the whole way from the reactants to the products, any desorption included, in eV", "methods_and_checks": ["Plane-wave PAW DFT on slabs in the DFT code, with no zero-point terms. A learned potential proposed the structures, r²SCAN+rVV10 converged them, and any other method is a single point on those. This sort of step missed our check against measurements. Against the measured activation energy of acetylene's sticking on Si(001), with zero-point terms added and the lowest of our mechanisms, r²SCAN+rVV10 was 0.50 eV too low (311% of its size). On the same structures the error was 0.48 eV (302%) in HSE06-D3(BJ), 0.41 eV (255%) in rev-vdW-DF2, 0.01 eV (6%) in RPBE. An apparent activation energy of sticking is only a rough measure of the saddle's energy from the gas. RPBE has no dispersion term, so can put a state that dispersion binds, as it does a large adsorbed molecule, far too high. The methods' agreement is therefore also counted without it."], "members": [{"member": "at the two atoms of one dimer (bare Ge and bare Ge)", "note": "No saddle was found.", "r²SCAN+rVV10": 0.0}, {"member": "at the two atoms of one dimer (bare Si and bare Si)", "note": "No saddle was found.", "r²SCAN+rVV10": 0.0}]}, {"quantity": "the reaction energy, in eV", "methods_and_checks": ["Plane-wave PAW DFT on slabs in the DFT code, with no zero-point terms. A learned potential proposed the structures, r²SCAN+rVV10 converged them, and any other method is a single point on those. This sort of step missed our check against measurements. Against the measured activation energy of acetylene's sticking on Si(001), with zero-point terms added and the lowest of our mechanisms, r²SCAN+rVV10 was 0.50 eV too low (311% of its size). On the same structures the error was 0.48 eV (302%) in HSE06-D3(BJ), 0.41 eV (255%) in rev-vdW-DF2, 0.01 eV (6%) in RPBE. An apparent activation energy of sticking is only a rough measure of the saddle's energy from the gas. RPBE has no dispersion term, so can put a state that dispersion binds, as it does a large adsorbed molecule, far too high. The methods' agreement is therefore also counted without it."], "members": [{"member": "at the two atoms of one dimer (bare Ge and bare Ge)", "r²SCAN+rVV10": -2.81, "HSE06-D3(BJ)": -2.76, "rev-vdW-DF2": -2.29, "RPBE": -1.84}, {"member": "at the two atoms of one dimer (bare Si and bare Si)", "r²SCAN+rVV10": -3.24, "HSE06-D3(BJ)": -3.2, "rev-vdW-DF2": -2.78, "RPBE": -2.38}], "agreement": {"margin": 0.03, "all methods but RPBE": {"on_each_member's_sign": {"agree": 2, "disagree": 0}, "on_each_pair's_order": {"agree": 1, "disagree": 0}}, "all methods": {"on_each_member's_sign": {"agree": 2, "disagree": 0}, "on_each_pair's_order": {"agree": 1, "disagree": 0}}, "HSE06-D3(BJ) against r²SCAN+rVV10": {"on_each_member's_sign": {"agree": 2, "disagree": 0}, "on_each_pair's_order": {"agree": 1, "disagree": 0}, "mean_difference": 0.045, "mean_absolute_difference_as_percent_of_the_mean_size": 1.5, "mean_absolute_difference_in_changes_between_members_as_percent_of_their_mean_size": 2.3}, "rev-vdW-DF2 against r²SCAN+rVV10": {"on_each_member's_sign": {"agree": 2, "disagree": 0}, "on_each_pair's_order": {"agree": 1, "disagree": 0}, "mean_difference": 0.49, "mean_absolute_difference_as_percent_of_the_mean_size": 16.2, "mean_absolute_difference_in_changes_between_members_as_percent_of_their_mean_size": 14.0}, "RPBE against r²SCAN+rVV10": {"on_each_member's_sign": {"agree": 2, "disagree": 0}, "on_each_pair's_order": {"agree": 1, "disagree": 0}, "mean_difference": 0.915, "mean_absolute_difference_as_percent_of_the_mean_size": 30.2, "mean_absolute_difference_in_changes_between_members_as_percent_of_their_mean_size": 25.6}}}]}